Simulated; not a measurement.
{"formula": "BiRhTe", "space_group": "P2_1/c", "property": "Bader charges", "method": {"name": "r²SCAN, with Bader's analysis of the density", "program": "our DFT code", "known_error": "In our tests on over 100 crystals, our DFT code's and VASP's mean charges of an element differed by 0.01 e in the median, and by about 0.3 e at most, in perchlorates, where our DFT code's match a calculation with all the electrons."}, "notes": ["A Bader charge is not an oxidation state: in a salt it's usually smaller, and in an alloy it also counts how the atoms share the space.", "Our own script averages the atoms' charges, and gives any maximum of the density on a bond between two like atoms of a non-metal or metalloid to those atoms.", "Electrons between the atoms, as in an electride, count as an atom's unless the density has a maximum there.", "The values leave out spin–orbit coupling."], "structure": {"cell": {"a": 6.836, "b": 6.565, "c": 6.847, "beta": 106.83}, "sites": [["Bi", "4e", 0.1386, 0.1389, 0.3622], ["Rh", "4e", 0.258, 0.5052, 0.2538], ["Te", "4e", 0.3557, 0.6327, 0.6416]], "relaxed_in": "r²SCAN", "starting_structure": "a calculated one from the Alexandria database"}, "values": {"mean_charges_e": {"Bi": 0.43, "Rh": -0.37, "Te": -0.06}, "mean_basin_volumes_Å3": {"Bi": 26.3, "Rh": 19.3, "Te": 28.0}}, "ground_state": {"method": "r²SCAN", "program": "our DFT code", "energy_above_hull_meV_per_atom": 6, "magnetic_order": "none"}, "notes_on_the_results": {"notes": ["The remaining notes are on the crystal's structure and ground state.", "The crystal lies 6 meV per atom above another structure of this formula, one from the Materials Project in space group P2_13."]}, "run_times": {"this_property": ["Our DFT code, r²SCAN single point with Bader charges (12 atoms, 288 k-points): 30 s on 16 vCPUs (Intel Xeon)."]}}